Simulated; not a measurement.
{"formula": "RbZn2(BO3)Br2", "space_group": "R32", "property": "piezoelectric response", "method": {"name": "r²SCAN, from the Berry phases and stresses of strained cells, the Born charges and the vibrations at Γ, at 0 K", "program": "dft", "known_error": "In our tests of r²SCAN on three crystals like wurtzite, d₃₃ was 2 to 20% from the measured one, and a soft crystal's coefficients, or those whose electrons' and atoms' parts largely cancel, can be much further off."}, "notes": ["The coefficients are the independent ones of one domain, in Voigt's notation, with x along a and y in the plane of a and b. e is for a held strain, and d for a free crystal. Both change sign in the inverted crystal.", "The remaining notes are on the crystal's structure and ground state.", "The gap in r²SCAN is typically 20 to 30% too narrow, by our tests."], "structure": {"cell": {"a": 4.986, "c": 29.466}, "sites": [["Rb", "3a", 0, 0, 0], ["Zn", "6c", 0, 0, 0.1902], ["B", "3b", 0, 0, 0.5], ["O", "9e", 0.2759, 0, 0.5], ["Br", "6c", 0, 0, 0.2717]], "relaxed_in": "r²SCAN", "starting_structure": "a calculated one from the Open Quantum Materials Database"}, "values": {"largest_longitudinal_e_C_per_m2": 0.12, "largest_longitudinal_d_pC_per_N": 2.5, "largest_shear_d_pC_per_N": 5.6, "size_of_hydrostatic_d_pC_per_N": 0.0, "largest_longitudinal_g_mV_m_per_N": 63.4, "largest_thickness_coupling_k2_percent": 0.4, "largest_shear_thickness_coupling_k2_percent": 1.3, "largest_clamped_film_e31f_C_per_m2": 0.16, "largest_harvesting_figure_GPa": 0.69, "e_C_per_m2": {"e11": 0.12, "e14": -0.01}, "d_pC_per_N": {"d11": 2.5, "d14": -3.7}, "elastic_constants_GPa": {"C11": 87.3, "C12": 36.3, "C13": 21.3, "C33": 32.5, "C44": 6.3, "C14": 3.5}}, "ground_state": {"method": "r²SCAN", "program": "dft", "energy_above_hull_meV_per_atom": 0, "magnetic_order": "none"}, "notes_on_the_results": {"notes": ["The longitudinal e is largest in size along a, at +0.12 C/m². Of that, −0.17 comes from the electrons with the atoms held, and +0.29 from the atoms' shifts, to which the vibration at 390 cm⁻¹ (63% O, 25% Zn and 12% B, by kinetic energy) gives +0.21.", "A plate's most nearly longitudinal thickness vibration has a coupling k² of up to 0.4%, with the plate's normal along a. Along it, the static permittivity with the cell held is 4.4, and the stiffness against stretching is 87 GPa. A shear thickness vibration's k² is up to 1.3%, with the normal along (x, y, z) = (0.00, −0.99, 0.13). Its motion is along (x, y, z) = (1.00, 0.00, 0.00), with an e of 0.11 C/m² in size and a stiffness at zero field of 24.3 GPa. The static permittivity along that normal is 4.4.", "In a film that its substrate holds in the plane, the transverse coefficient e₃₁,f, which is the charge on its faces for a stretch in the plane, is up to 0.16 C/m² in size, with the film's normal along a. With that normal, e₃₁,f is −0.16 C/m² for a stretch along (x, y, z) = (0.00, 1.00, 0.07), against −0.03 for one across that. Of the −0.16, +0.24 comes from the electrons with the atoms held, and −0.40 from the atoms' shifts, to which the vibration at 390 cm⁻¹ (63% O, 25% Zn and 12% B, by kinetic energy) gives −0.30. The harvesting figure e₃₁,f²/ε is up to 0.69 GPa, with the normal along a, where the film's relative permittivity is 4.4.", "In size, the largest longitudinal d is 2.5 pC/N, along a. The largest voltage coefficient g of a plate with electrodes on its faces, which is d over the free crystal's permittivity, both along its normal, is 63.4 mV m/N, along a. The largest shear coefficient of any cut is 5.6 pC/N in size, with the field along (x, y, z) = (0.00, −0.95, 0.31), and the shear in a plane that contains the field. The crystal isn't polar, so an equal pressure on all sides gives no polarisation."]}, "run_times": {"this_property": ["r²SCAN DFPT Γ-point phonons, permittivity and Born charges with their ground state (9 atoms, 49 k-points, further k-points of its own for the field's response): 15 s on 16 vCPUs (AMD EPYC).", "r²SCAN single point with Berry-phase polarisation, 5 runs (9 atoms, 5×5×5 k-mesh): 16 to 34 s each on 4 vCPUs (AMD EPYC), summing to 2.4 min.", "Together these used 14 vCPU-minutes."]}}